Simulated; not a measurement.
{"formula": "LiN3O4·2H2O", "space_group": "C2/c", "property": "band gap", "method": {"name": "HSE06, without phonons or spin–orbit coupling, but for the values that name the coupling", "program": "dft", "known_error": "In our tests on crystals other than halides to which it gave 4 to 6 eV, HSE06 missed 14 measured band gaps by 0.4 eV on average, nearly always too narrow, and 28 edges of absorption by as much, either way."}, "notes": ["HSE06's band edges were sought on its k-mesh, at points where the ground state's bands lie at or near their edges, and where its own levels pointed to a narrower gap. So a place that symmetry doesn't fix is usually taken from those bands, and is only rough.", "Coordinates of k are in the reciprocal axes of the conventional cell."], "values": {"band_gap_eV": 4.76, "gap_type": "indirect, but nearly direct", "valence_top_at": "Γ", "conduction_bottom_at": "zone-boundary point k = (1, 0, 0)", "least_direct_gap_eV": 4.77, "least_direct_gap_at": "near k = (0.31, 0, −0.12)", "band_gap_with_spin_orbit_eV": 4.76}, "structure": {"cell": {"a": 12.435, "b": 7.613, "c": 6.027, "beta": 115.38}, "sites": [["Li", "4e", 0, 0.0711, 0.25], ["N", "4e", 0, 0.5329, 0.25], ["N", "8f", 0.0975, 0.44, 0.2683], ["H", "8f", 0.1163, 0.2119, 0.7306], ["H", "8f", 0.1815, 0.0505, 0.695], ["O", "8f", 0.1031, 0.0916, 0.6717], ["O", "8f", 0.106, 0.2808, 0.2553], ["O", "8f", 0.1805, 0.4578, 0.7941]], "relaxed_in": "r²SCAN+rVV10", "starting_structure": "a measured one from the Crystallography Open Database"}, "ground_state": {"method": "r²SCAN+rVV10", "program": "dft", "energy_above_hull_meV_per_atom": 154, "band_gap_eV": 3.63, "magnetic_order": "none"}, "notes_on_the_results": {"notes": ["Spin–orbit coupling doesn't change the gap in r²SCAN on this structure, and so is taken not to change HSE06's.", "The remaining notes are on the crystal's structure and ground state.", "Its volume ends 7% smaller than in the measured structure from which it began. The calculation leaves out thermal and zero-point expansion."]}, "run_times": {"this_property": ["HSE06 single point with band energies (28 atoms, 3×3×3 k-mesh, bands at 10 k-points): 21 s on 16 vCPUs (Intel Xeon).", "r²SCAN single point, 2 runs (28 atoms): 5 s (32 k-points) and 19 s (150 k-points) on 4 vCPUs (Intel Xeon).", "r²SCAN single point with band energies, 2 runs (28 atoms, 32 k-points): 17 s (bands at 36 k-points) and 27 s (bands at 88 k-points) on 4 vCPUs (Intel Xeon 6975P-C).", "r²SCAN+SOC single point with band energies (28 atoms, 32 k-points, with a search for the band edges over many further k-points): 11 s on 16 vCPUs (AMD EPYC).", "Together these used 13 vCPU-minutes.", "Of these, the runs added for a study of the band edges with spin–orbit coupling (methods run: r²SCAN, r²SCAN+SOC) used 7.5 vCPU-minutes.", "A calculation may also rest on runs that weren't added for it."]}}